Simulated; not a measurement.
{"formula": "Cu6GaAl", "space_group": "P-6m2", "property": "relaxed structure and formation energy", "method": {"name": "r²SCAN", "program": "dft", "known_error": "On alloys and other crystals with few anions or none in our tests, it missed measured formation enthalpies by 0.05 eV per atom and volumes by 1.5% on average. Its competing phases and elements may have used any of our builds. Put on one zero, their energies agreed within 0.13 meV per atom in nine of ten, but about one magnetic run in fifty ended in another state."}, "notes": ["A learned potential took the relaxation's first steps, and DFT finished it. No distortion of lower symmetry was looked for, except any that an order of spins or orbitals brings, so the crystal may be unstable against one.", "The hull is built from a list of measured and predicted phases of these elements, in the same method. Most of those were relaxed by a learned potential and then loosely by DFT, which in a few left the potential's cell as it was.", "In our tests the cohesive energies of 22 transition metals missed by 0.4 eV per atom on average, and a compound carries its elements' errors in proportion.", "The states at the Fermi level are averaged over about 0.1 eV.", "A label such as Cu1 counts that element's sites, in the structure's order.", "The formation energy is relative to fcc Cu, α-Ga and fcc Al."], "structure": {"cell": {"a": 5.165, "c": 4.191}, "sites": [["Cu", "3j", 0.5007, 0.4993, 0], ["Cu", "3k", 0.8317, 0.1683, 0.5], ["Ga", "1a", 0, 0, 0], ["Al", "1d", "1/3", "2/3", 0.5]], "relaxed_in": "r²SCAN", "before_relaxation": {"source": "a calculated one from the Open Quantum Materials Database", "space_group": "P-6m2", "cell": {"a": 5.227, "c": 4.234}, "sites": [["Cu", "3j", 0.5004, 0.4996, 0], ["Cu", "3k", 0.8316, 0.1684, 0.5], ["Ga", "1a", 0, 0, 0], ["Al", "1d", "1/3", "2/3", 0.5]]}}, "values": {"formation_energy_eV_per_atom": -0.148, "energy_above_hull_meV_per_atom": 4, "cohesive_energy_eV_per_atom": 3.87, "band_gap_eV": 0.0, "states_at_fermi_level_per_eV_per_atom": 0.31, "unenhanced_sommerfeld_coefficient_mJ_per_K2_per_mol_of_atoms": 0.72, "density_g_per_cm3": 8.2, "volume_Å3_per_atom": 12.1, "magnetic_order": "none", "dimensions_of_bonding": 3, "is_polar": false, "nearest_neighbours_Å": {"Cu–Cu": 2.56, "Cu–Al": 2.58, "Cu–Ga": 2.58}, "neighbours": {"Cu1": "8 Cu (6 at 2.57 and 2 at 2.59 Å), 2 Al at 2.58 Å and 2 Ga at 2.58 Å [anticuboctahedron]", "Cu2": "8 Cu (2 at 2.56, 4 at 2.57 and 2 at 2.61 Å), 2 Ga at 2.58 Å and 2 Al at 2.58 Å [anticuboctahedron]", "Ga": "12 Cu at 2.58 Å [anticuboctahedron]", "Al": "12 Cu at 2.58 Å [anticuboctahedron]"}, "shortest_distances_of_other_pairs_Å": {"Ga–Al": 3.64}, "lowest_mixture_of_other_formulas": [{"formula": "Cu3Al", "space_group": "Pmmn", "share_of_atoms": 0.5, "formation_energy_eV_per_atom": -0.199, "structure_is_from": "the Materials Project"}, {"formula": "Cu3Ga", "space_group": "P6_3/mmc", "share_of_atoms": 0.5, "formation_energy_eV_per_atom": -0.105, "structure_is_from": "the Materials Project"}], "energy_above_that_mixture_meV_per_atom": 4}, "notes_on_the_results": {"notes": ["Another structure of this formula, one built by analogy with a form of Cu₆AlGe, in space group Pmm2, lies 1 meV per atom below the crystal, which counts as a tie, and has nearly the same volume.", "The relaxed crystal is itself among the listed phases, one from OQMD.", "No lower state came from starting with parallel spins."]}, "run_times": {"relaxation_and_ground_state": ["The learned potential PET-MAD, first guess at the structure, which DFT may not use (8 atoms): 15 s on 4 vCPUs (AMD EPYC).", "r²SCAN single point, 5 runs (8 atoms): from 10 s (441 k-points, light settings) to 22 s (1,200 k-points) on 4 vCPUs (Intel Xeon), summing to 74 s.", "r²SCAN relaxation (8 atoms, 441 k-points, 4 steps): 15 s on 4 vCPUs (Intel Xeon).", "r²SCAN relaxation (8 atoms, 1,200 k-points, 4 steps): 18 s on 16 vCPUs (Intel Xeon).", "r²SCAN single point with band energies (8 atoms, 640 k-points, bands at 209 k-points): 50 s on 4 vCPUs (Intel Xeon).", "Together these used 15 vCPU-minutes."]}}